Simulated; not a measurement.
{"formula": "LiTiMoO4", "space_group": "Cmcm", "property": "band gap", "method": {"name": "HSE06, without phonons or spin–orbit coupling", "program": "our DFT code", "known_error": "In our one test on a magnet of a 4d or 5d metal HSE06's gap was about 2 eV wider than the measured one, and in 44 magnetic insulators of 3d metals it missed by 0.7 eV on average."}, "notes": ["Whether the gap is direct is judged in the zone of the magnetic cell, which is twice as large as the crystal's primitive cell and folds its bands.", "Excitations within a partly filled d shell can absorb light far below this gap.", "An atomic sphere holds only a third to three quarters of a 4d or 5d ion's spin.", "The remaining notes are on the crystal's structure and ground state.", "In r²SCAN+U, our DFT code puts Mo₂O₃, of which our lists have no measured sample, 0.2 eV per Mo below a mixture of Mo and MoO₂, with the metal at its fitted energy. VASP, whose U acts on other orbitals, puts it 0.1 eV above. So the energy of a reaction in which trivalent Mo changes its valence is unsure by a few tenths of an eV per Mo, which can bear on the energy above the hull.", "The gap in r²SCAN+U may be too narrow, but a U on Mo or W can also open a gap in a crystal that is really a metal.", "r²SCAN+U can choose the wrong magnetic order, or give one to a crystal that really has none."], "caution": "Some of these results are doubtful; see the notes after them.", "structure": {"cell": {"a": 5.828, "b": 8.914, "c": 6.231}, "sites": [["Li", "4c", 0, 0.3401, 0.25], ["Ti", "4c", 0, 0.6508, 0.25], ["Mo", "4a", 0, 0, 0], ["O", "8f", 0, 0.2358, 0.5155], ["O", "8g", 0.2444, 0.512, 0.25]], "relaxed_in": "r²SCAN+U (U = 1.4 eV on Ti and 2.7 eV on Mo)", "starting_structure": "a calculated one from the Alexandria database"}, "values": {"band_gap_eV": 2.94, "gap_type": "indirect", "least_direct_gap_eV": 3.01, "sizes_of_the_largest_moments_within_atomic_spheres_μB": {"Mo": 1.66}}, "ground_state": {"method": "r²SCAN+U", "program": "our DFT code", "energy_above_hull_meV_per_atom": 46, "band_gap_eV": 3.08, "magnetic_order": "antiferromagnetic"}, "notes_on_the_results": {"notes": ["HSE06 can hold up moments and open a false gap in a compound of a 4d or 5d metal that is really a metal, as many ruthenates and molybdates are.", "The remaining notes are on the crystal's structure and ground state.", "A U works against bonds between atoms of Mo or W, and favours moments in their place. In this crystal, atoms of Mo or W have moments, and their polyhedra share edges or faces. Not all such neighbours really bond. But if these do, their moments, their couplings and the gap may be false, and a form with shorter bonds may be more stable. An oxide may also seem much more stable than it is: of 36 with such moments, the U lowered the energy above the hull in 28, and by over 100 meV per atom in 11."]}, "run_times": {"this_property": ["Our DFT code, HSE06 single point with band energies (28 atoms, 24 k-points, bands at 5 k-points, spin-polarised): 57 s on 16 vCPUs (Intel Xeon).", "Our DFT code, PBEsol+U single point (28 atoms, 8 k-points, spin-polarised): 17 s on 4 vCPUs (Intel Xeon).", "Our DFT code, HSE06 single point (28 atoms, 24 k-points, spin-polarised): 31 s on 16 vCPUs (AMD EPYC).", "Together these used 25 vCPU-minutes."]}}